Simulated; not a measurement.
{"formula": "Yb2Zn(SO4)2(TeO3)2", "space_group": "P-1", "property": "electric field gradients and quadrupole couplings", "method": {"name": "r²SCAN", "program": "dft", "known_error": "In our tests on 74 crystals, none a known magnet or with a U, 83 quadrupole couplings lay typically 10% from the measured ones, but small ones can be far off, and in four salts with nearly degenerate d orbitals Fe's Mössbauer splittings were mostly 1.6 to 3 times too large."}, "notes": ["The gradients are for atoms at rest. Vzz is the tensor's principal value of largest size. A coupling is the size of eQVzz/h, for the isotope's tabulated quadrupole moment Q (Stone, IAEA, INDC(NDS)-0833, 2021). A site's number counts its element's sites in the structure's order.", "Spin–orbit coupling is left out, which can move the gradients at and beside Yb and Te. In our tests it moved some heavy elements' by next to nothing, and Bi's in Bi₂Se₃ by over half.", "The gradients are those of the magnetic state, whose order, uneven filling of the orbitals or slight distortion can give a site a gradient or an asymmetry that the structure's symmetry forbids. Where it makes a site's atoms differ, the largest is given. An NQR line leaves out the hyperfine field of that order, which would split it.", "The remaining notes are on the crystal's structure and ground state.", "r²SCAN binds trivalent Yb too weakly, by about 0.6 eV for each Yb atom beyond its usual error, and divalent YbCl₂ by 0.4, in our tests against measurement. It also puts Yb's filled 4f levels too high, which narrows the gap of a compound of divalent Yb or closes it.", "Beside the open 4f shell of trivalent Ce, Eu or Yb, the gap in r²SCAN usually opens at the 4f levels, and was 4 to 8 times too narrow in our tests on five oxides.", "With spin–orbit coupling a gap in r²SCAN is usually too narrow, so it needn't be nearer the real one than the gap without.", "r²SCAN can choose the wrong magnetic order, or give one to a crystal that really has none."], "caution": "Some of these results are doubtful; see the notes after them.", "structure": {"cell": {"a": 5.414, "b": 8.092, "c": 8.06, "alpha": 112.76, "beta": 107.37, "gamma": 96.89}, "sites": [["Yb", "2i", 0.338, 0.2673, 0.4723], ["Zn", "1a", 0, 0, 0], ["Te", "2i", 0.3685, 0.7316, 0.8465], ["S", "2i", 0.0821, 0.7824, 0.2731], ["O", "2i", 0.0422, 0.2211, 0.9183], ["O", "2i", 0.054, 0.8006, 0.7607], ["O", "2i", 0.1264, 0.3136, 0.6864], ["O", "2i", 0.2058, 0.9748, 0.4276], ["O", "2i", 0.2952, 0.683, 0.2711], ["O", "2i", 0.3649, 0.5715, 0.6026], ["O", "2i", 0.3961, 0.0827, 0.1641]], "relaxed_in": "r²SCAN", "starting_structure": "a calculated one from the Materials Project"}, "values": {"sites": {"Yb": {"Vzz_1e21_V_per_m2": null}, "Zn": {"Vzz_1e21_V_per_m2": 4.56, "asymmetry": 0.92, "Vzz_axis": "at 86° to its shortest bond (to O)", "isotope": "67Zn", "quadrupole_coupling_size_MHz": 13.5, "highest_NQR_line_MHz": 3.61}, "Te": {"Vzz_1e21_V_per_m2": -48.9, "asymmetry": 0.16}, "S": {"Vzz_1e21_V_per_m2": -0.71, "asymmetry": 0.92, "isotope": "33S", "quadrupole_coupling_size_MHz": 1.2, "highest_NQR_line_MHz": 0.678}, "O1": {"Vzz_1e21_V_per_m2": 13.7, "asymmetry": 0.11, "isotope": "17O", "quadrupole_coupling_size_MHz": 8.47, "highest_NQR_line_MHz": 2.53}, "O2": {"Vzz_1e21_V_per_m2": 10.3, "asymmetry": 0.51, "isotope": "17O", "quadrupole_coupling_size_MHz": 6.39, "highest_NQR_line_MHz": 1.83}, "O3": {"Vzz_1e21_V_per_m2": 13.8, "asymmetry": 0.14, "isotope": "17O", "quadrupole_coupling_size_MHz": 8.56, "highest_NQR_line_MHz": 2.56}, "O4": {"Vzz_1e21_V_per_m2": 13.7, "asymmetry": 0.11, "isotope": "17O", "quadrupole_coupling_size_MHz": 8.51, "highest_NQR_line_MHz": 2.55}, "O5": {"Vzz_1e21_V_per_m2": 13.5, "asymmetry": 0.16, "isotope": "17O", "quadrupole_coupling_size_MHz": 8.38, "highest_NQR_line_MHz": 2.5}, "O6": {"Vzz_1e21_V_per_m2": 10.0, "asymmetry": 0.03, "isotope": "17O", "quadrupole_coupling_size_MHz": 6.19, "highest_NQR_line_MHz": 1.86}, "O7": {"Vzz_1e21_V_per_m2": 9.89, "asymmetry": 0.07, "isotope": "17O", "quadrupole_coupling_size_MHz": 6.12, "highest_NQR_line_MHz": 1.84}}}, "ground_state": {"method": "r²SCAN", "program": "dft", "energy_above_hull_meV_per_atom": 0, "magnetic_order": "ferromagnetic", "kind_of_order_is_decided_in_this_method": false}, "notes_on_the_results": {"notes": ["In 10²¹ V/m², Vzz comes out as −11.1 (asymmetry 0.49) at Yb. That isn't given as a value, since the f shell may be partly filled, and this calculation can't be relied on for which of its orbitals are filled.", "Where the asymmetry is near 1, Vzz's sign and axis say little.", "The remaining notes are on the crystal's structure and ground state.", "The magnetic order is undecided, since the lowest states are too close to rank with confidence."]}, "run_times": {"this_property": ["r²SCAN single point with electric field gradients (21 atoms, 160 k-points, spin-polarised): 4.2 min on 16 vCPUs (AMD EPYC)."]}}